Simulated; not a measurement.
{"formula": "La6Ru2Pd", "space_group": "C2/m", "property": "Mössbauer parameters", "of": {"nucleus": "99Ru"}, "method": {"name": "r²SCAN", "program": "dft", "known_error": "In our tests its isomer shifts missed 11 measured ones by 0.06 mm/s on average, of a range of 1.9."}, "notes": ["The parameters are for atoms at rest. Velocities are for the γ ray of 89.4 keV. The coupling is eQVzz, for the excited level's tabulated quadrupole moment Q of +231 mb (Stone, IAEA, INDC(NDS)-0833, 2021).", "The isomer shift is against Ru metal, from the density at the nucleus by a straight line that is fitted to the measured shifts of 11 sites. Four of those are complex ions, which we calculated in salts of our own choice. We haven't compared this nucleus's calculated couplings with measured ones."], "structure": {"cell": {"a": 12.039, "b": 4.336, "c": 11.413, "beta": 107.8}, "sites": [["La", "4i", 0.0082, 0, 0.2603], ["La", "4i", 0.325, 0, 0.9033], ["La", "4i", 0.3324, 0, 0.4166], ["Ru", "4i", 0.3281, 0, 0.6757], ["Pd", "2a", 0, 0, 0]], "relaxed_in": "r²SCAN", "starting_structure": "a calculated one from the Alexandria database"}, "values": {"sites": {"Ru": {"isomer_shift_mm_per_s": 0.34, "quadrupole_coupling_mm_per_s": -0.47, "Vzz_1e21_V_per_m2": -6.05, "asymmetry": 0.7, "Vzz_axis": "at 78° to its shortest bond (to La)"}}}, "ground_state": {"method": "r²SCAN", "program": "dft", "energy_above_hull_meV_per_atom": 47, "magnetic_order": "none", "kind_of_order_is_decided_in_this_method": false}, "notes_on_the_results": {"notes": ["By Löwdin's projections, Ru's d orbitals hold 7.55 electrons, and dxy + dx²−y² − (dxz + dyz)/2 − dz² is −0.03, with z along the axis of Vzz. These counts move charge from anions to cations, so they compare only between sites with like neighbours, and to about 0.03 electron. A positive imbalance makes Vzz more positive, but uneven p orbitals, which aren't counted, often outweigh it."]}, "run_times": {"this_property": ["r²SCAN single point with electric field gradients, 2 runs (9 atoms): 23 s (675 k-points) and 36 s (1,440 k-points) on 16 vCPUs (AMD EPYC).", "r²SCAN single point (9 atoms, 384 k-points): 24 s on 16 vCPUs (AMD EPYC).", "Together these used 22 vCPU-minutes."]}}